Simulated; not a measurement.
{"material": "amorphous Sb₁₂Te₈₈", "nominal_atomic_percent": {"Sb": 12.0, "Te": 88.0}, "how_its_cells_were_made": "A learned potential (a NEP) cooled 6 melts of about 100 atoms (starting temperature 1200 K) at 0.7 to 2.1 K/ps, under 0.3 GPa, and another, PET-MAD, annealed them. VASP, in r²SCAN+rVV10 without spin, then relaxed each glass's atoms and volume at 0 K. The melts were cooled under a load, which was chosen to bring six trial glasses near their measured densities. So fast a quench leaves more disorder than a real glass has, and the composition may really crystallise or unmix.", "remarks": ["Some of these results are doubtful; see the notes after them."], "cell": "Number 4 of 5. One cell's values scatter about the glass's.", "atoms_in_the_cell": {"Sb": 12, "Te": 88}, "structure": {"method": "A learned potential's quench, last relaxed in r²SCAN+rVV10 by our DFT code.", "cubic_cell_side_angstrom": 15.27, "positions_angstrom": {"Sb": [[6.47, 3.24, 5.4], [10.72, 2.51, 7.92], [2.2, 10.34, 4.26], [3.74, 12.74, 1.38], [2.63, 9.4, 8.12], [9.55, 11.82, 0.37], [13.59, 12.96, 0.49], [9.52, 14.19, 9.56], [13.61, 6.05, 8.6], [10.25, 0.56, 14.76], [0.48, 6.4, 12.71], [7.55, 5.08, 8.8]], "Te": [[15.0, 13.2, 4.23], [5.21, 11.49, 13.07], [14.07, 4.38, 11.24], [7.01, 12.61, 9.02], [2.43, 2.48, 2.57], [3.26, 1.98, 12.46], [1.88, 7.94, 5.75], [6.02, 9.06, 10.36], [0.13, 9.28, 2.4], [10.79, 13.97, 1.82], [12.0, 6.53, 3.18], [11.71, 1.12, 10.32], [14.12, 0.67, 5.8], [4.94, 7.61, 8.31], [1.36, 3.7, 14.23], [11.19, 11.94, 8.62], [13.36, 3.15, 7.02], [2.54, 8.3, 14.02], [14.03, 8.83, 8.99], [7.65, 0.96, 11.39], [8.64, 6.65, 12.25], [3.09, 14.08, 3.84], [4.03, 4.25, 6.33], [3.5, 10.21, 11.24], [9.82, 5.58, 1.09], [10.34, 5.04, 9.37], [9.58, 1.28, 4.33], [8.4, 10.23, 6.95], [0.94, 0.41, 11.04], [7.4, 14.35, 13.46], [1.76, 13.01, 7.81], [11.95, 10.96, 14.45], [1.24, 12.27, 12.39], [15.06, 5.37, 0.89], [4.66, 6.32, 12.93], [1.34, 1.89, 5.54], [2.15, 7.26, 1.34], [3.02, 14.65, 14.72], [2.72, 6.26, 10.82], [15.07, 11.43, 6.44], [9.57, 8.14, 8.42], [5.95, 4.87, 2.61], [6.17, 9.47, 14.68], [8.17, 4.36, 14.3], [9.82, 12.9, 12.1], [6.16, 4.34, 11.41], [4.24, 9.07, 2.57], [5.23, 0.54, 4.2], [14.3, 11.84, 10.67], [14.46, 14.28, 9.18], [0.41, 4.14, 3.43], [6.87, 11.32, 3.35], [6.43, 13.6, 1.44], [8.7, 9.05, 13.67], [13.09, 1.29, 2.63], [9.9, 10.36, 10.54], [3.76, 0.21, 8.36], [4.17, 6.43, 4.32], [0.83, 2.83, 9.15], [4.0, 11.41, 6.76], [12.05, 8.76, 1.39], [9.98, 2.49, 12.17], [5.62, 0.75, 15.14], [11.56, 7.72, 12.11], [6.41, 8.66, 5.88], [0.06, 0.08, 1.64], [9.55, 9.88, 2.47], [8.37, 13.12, 4.96], [10.97, 7.59, 5.67], [0.53, 11.14, 14.88], [12.38, 5.35, 13.3], [3.66, 3.22, 10.01], [12.87, 14.27, 13.23], [1.11, 5.55, 8.18], [5.13, 14.25, 10.37], [14.4, 1.27, 13.17], [8.19, 2.02, 0.96], [6.31, 14.35, 6.41], [7.28, 2.35, 8.09], [13.71, 7.83, 6.13], [7.77, 7.14, 2.09], [13.22, 11.18, 3.13], [8.11, 5.62, 5.76], [10.27, 3.85, 5.04], [12.2, 2.55, 0.25], [14.29, 8.86, 11.94], [10.7, 15.05, 6.43], [3.7, 4.09, 0.51]]}}, "density": {"method": "The volume that VASP's r²SCAN+rVV10 gave after the learned potential's quench.", "known_error": "It was about 4% under the measured density in 32 chalcogenide glasses and films.", "g_per_cm3": 5.92}, "thermal_conductivity": {"method": "Calculated by the harmonic theory of Allen and Feldman, in r²SCAN+rVV10 without spin, by our plane-wave PAW DFT code. That relaxed the cell's atoms again at its volume, to 0.003 eV/Å, and found its force constants by perturbation theory, at 300 eV and Γ. They were interpolated to 4×4×4 wavevectors. The long-ranged forces of the Born charges are left out in this cell, where the filled and empty levels at that k-point, which may be a defect's, lie within 0.5 eV, and the levels there are smeared by 0.05 eV. A mode's diffusivity sums its couplings to the others by the heat flux, and we gave that sum's delta function a Gaussian's standard deviation of 0.25 meV, which is four spacings of the lower half of the modes. The modes have Bose–Einstein statistics, and the structure is frozen at every temperature. Anharmonicity, the long free paths of sound waves, any electrons' heat and a film's interfaces are left out.", "known_error": "It usually reads low, and it failed its check on changes. For about 35 chalcogenide glasses and films at room temperature, it gave a median of about 0.75 of the measured value, and 0.6 to 1.15 for eight in ten. Most bulk selenides read about 0.7, as did Ge₂Sb₂Te₅, the best-measured film, while one laboratory's films and two Te-rich glasses mostly read high. It followed the changes among bulk Ge–Ga–Se glasses, but among like tellurides it did worse than assuming none. Other temperatures are unchecked, and many such glasses soften or crystallise below 600 K.", "at_300_k_w_per_m_k": 0.161, "along_x_y_and_z_at_300_k_w_per_m_k": [0.138, 0.173, 0.172], "by_temperature_w_per_m_k": {"100 K": 0.152, "150 K": 0.158, "200 K": 0.16, "250 K": 0.161, "300 K": 0.161, "400 K": 0.162, "500 K": 0.162, "600 K": 0.162}}, "notes_on_the_results": {"remarks": ["4 of the 6 melts showed Bragg peaks at first, and ended amorphous only when cooled again, faster.", "1 of the 6 melts ended with crystallites or stacked layers, and is left out."]}, "run_times": ["r²SCAN+rVV10 relaxation, perturbation theory and Allen–Feldman sums in our DFT code (100 atoms): 3,143 s on 16 vCPUs (AMD EPYC)."]}